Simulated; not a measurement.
{"formula": "Cu4TiSe4", "space_group": "I-42m", "property": "electronic permittivity and Born charges", "method": {"name": "HSE06 perturbation theory, with the ions held, on the structure from r²SCAN", "program": "dft", "known_error": "In our tests of HSE06 on 19 crystals without moments, the electronic permittivity was typically 2% from the measured one, and at worst 35% too low."}, "notes": ["The indices and the reflectance, at normal incidence, hold well below the gap and above the vibrations, and the polarisability is by Clausius and Mossotti's relation. A single permittivity is a mean over directions, and the single index and the reflectance follow from the mean electronic permittivity. The principal indices are listed lowest first, and the birefringence is their spread.", "Tensors have x along a and y in the plane of a and b, and a Born tensor is that of the atom at its site's listed position, with a row for each direction of the field. An element's sites are numbered in the structure's order.", "The structure's stability wasn't tested in HSE06.", "The remaining notes are on the crystal's structure and ground state.", "r²SCAN puts Cu's and Ag's filled d levels too high, so such a compound's gap is typically 0.6 to 1.1 eV too narrow, and can close."], "caution": "Some of these results are doubtful; see the notes after them.", "structure": {"cell": {"a": 5.627, "c": 11.209}, "sites": [["Cu", "4c", 0, 0.5, 0], ["Cu", "4e", 0, 0, 0.2472], ["Ti", "2a", 0, 0, 0], ["Se", "8i", 0.2506, 0.2506, 0.375]], "relaxed_in": "r²SCAN", "starting_structure": "a calculated one, made by putting other elements into a structure from the Materials Project or the Crystallography Open Database and relaxing it with the learned potential PET-OMat"}, "values": {"electronic_permittivity": 8.12, "refractive_index": 2.85, "principal_refractive_indices": [2.843, 2.843, 2.861], "birefringence": 0.018, "reflectance_below_the_gap": 0.231, "electronic_polarisability_Å3_per_formula_unit": 29.8, "electronic_permittivity_tensor": [[8.09, 0, 0], [0, 8.09, 0], [0, 0, 8.19]], "born_charges_e": [{"site": "Cu1", "mean": 0.44, "tensor": [[0.55, 0, 0], [0, 0.28, 0], [0, 0, 0.49]]}, {"site": "Cu2", "mean": 0.87, "tensor": [[0.93, 0.25, 0], [0.25, 0.93, 0], [0, 0, 0.76]]}, {"site": "Ti", "mean": 2.37, "tensor": [[2.32, 0, 0], [0, 2.32, 0], [0, 0, 2.46]]}, {"site": "Se", "mean": -1.25, "tensor": [[-1.25, -0.7, -0.71], [-0.7, -1.25, -0.71], [-0.63, -0.63, -1.24]]}]}, "ground_state": {"method": "r²SCAN", "program": "dft", "energy_above_hull_meV_per_atom": 0, "magnetic_order": "none"}, "notes_on_the_results": {"notes": ["Where the gap without exact exchange is narrow or closed, as it is here, HSE06's electronic permittivity can be far off."]}, "run_times": {"this_property": ["HSE06 single point (9 atoms, 32 k-points): 23 s on 16 vCPUs (Intel Xeon).", "HSE06 DFPT permittivity and Born charges with their ground state (9 atoms, 32 k-points, further k-points of its own for the field's response): 71 s on 16 vCPUs (Intel Xeon).", "Together these used 25 vCPU-minutes."]}}